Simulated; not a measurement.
{"formula": "RbBeSnCl5", "space_group": "C2/c", "property": "Mössbauer parameters", "of": {"nucleus": "119Sn"}, "method": {"name": "r²SCAN+rVV10", "program": "dft", "known_error": "In our tests its isomer shifts missed 27 measured ones by 0.12 mm/s on average, and its splittings were typically a quarter off, and too large for tin(II)."}, "notes": ["The parameters are for atoms at rest. Velocities are for the γ ray of 23.87 keV. The splitting has the sign of eQVzz, for the excited level's tabulated quadrupole moment Q of −132 mb (Stone, IAEA, INDC(NDS)-0833, 2021).", "The isomer shift is against CaSnO₃ or SnO₂, from the density at the nucleus by a straight line that is fitted to the measured shifts of 27 sites. How well it ranks similar crystals hasn't been tested.", "Spin–orbit coupling is left out, which can move the gradients at and beside Sn. In our tests it moved some heavy elements' by next to nothing, and Bi's in Bi₂Se₃ by over half.", "The remaining notes are on the crystal's structure and ground state.", "The gap of a halide in r²SCAN+rVV10 is typically 25 to 35% too narrow, by our tests."], "values": {"sites": {"Sn": {"isomer_shift_mm_per_s": 4.37, "quadrupole_splitting_mm_per_s": 0.97, "Vzz_1e21_V_per_m2": -11.5, "asymmetry": 0.3, "Vzz_axis": "towards a neighbouring Cl"}}}, "structure": {"cell": {"a": 8.85, "b": 12.005, "c": 9.508, "beta": 115.33}, "sites": [["Rb", "4e", 0, 0.362, 0.25], ["Be", "4e", 0, 0.6905, 0.25], ["Sn", "4a", 0, 0, 0], ["Cl", "4e", 0, 0.1037, 0.25], ["Cl", "8f", 0.1162, 0.2151, 0.6479], ["Cl", "8f", 0.1667, 0.4082, 0.9243]], "relaxed_in": "r²SCAN+rVV10", "starting_structure": "a calculated one from the Alexandria database"}, "ground_state": {"method": "r²SCAN+rVV10", "program": "dft", "energy_above_hull_meV_per_atom": 75, "magnetic_order": "none"}, "notes_on_the_results": {"notes": ["By Löwdin's projections, Sn's valence shell holds 1.94 s and 1.29 p electrons, of which the p orbital along the axis of Vzz holds 0.48 electrons, and the two across it 0.40 each on average. These counts move charge from anions to cations, so they compare only between sites with like neighbours, and to about 0.03 electron. In our tests an imbalance of under 0.2 electron followed the gradient poorly. In a few test crystals an s electron was worth about +3.6 mm/s of shift, and a p electron −0.4."]}, "run_times": {"this_property": ["r²SCAN+rVV10 single point with electric field gradients (16 atoms, 100 k-points): 12 s on 16 vCPUs (Intel Xeon).", "r²SCAN+rVV10 single point (16 atoms, 100 k-points): 13 s on 16 vCPUs (Intel Xeon).", "Together these used 6.7 vCPU-minutes."]}}